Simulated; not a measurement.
{"material": "Hf0.5Zr0.5O2 with Gd on 6.25% of the cation sites, Si on 3.12% of the cation sites and compensating vacancies on 1.56% of the O sites, stress-free", "series": ["Hf0.5Zr0.5O2 with 2 X on cation sites, 1 Si on cation sites and 1 anion vacancy, in a cell of 32 formula units, stress-free: the element X changes", "Fluorite oxides with 2 Gd on cation sites, 1 Si on cation sites and 1 anion vacancy, in a cell of 32 formula units, stress-free: the host changes", "Hf0.5Zr0.5O2 with 2 Gd on cation sites, 1 X on cation sites and 1 anion vacancy, in a cell of 32 formula units, stress-free: the element X changes", "Hf0.5Zr0.5O2 with 2n Gd on cation sites, n Si on cation sites and n anion vacancies, in a cell of 32 formula units, stress-free: the number n changes"], "method": "Plane-wave PAW DFT in our DFT code, with static nuclei, in a neutral periodic cell of 32 formula units, Zr15Hf14Gd2SiO63. Structures were searched with the learned potential PET-MAD, which also proposed the steps, and relaxed on r²SCAN+rVV10's forces at the k-point (¼, ¼, ¼). Values in r²SCAN, PBEsol and LDA are each relaxed again in that functional, on its own lattice, and HSE06's are single points on the r²SCAN+rVV10 structures. Energies, gaps and charges are taken on four k-points that include Γ, after a search for lower electronic states, which also tries spin in the main method, and in the others if the gap is narrow. A gap is between the last filled and the first empty level there, a defect's included. The smooth cutoff is centred at 570 eV, or 510 eV in HSE06. The cell's edges are free and its angles held, but for the monoclinic phase's own. The polar phase's long axis is a, its polar and spacer layers alternate along b, and its polar axis is c. Space groups are those of the pure oxides. Each phase was tested for a plateau by relaxing its atoms further, towards 0.001 eV/Å, and then its cell if they moved, and any fall of over 0.5 meV per formula unit was kept. The cations are in one fixed quasi-random arrangement. The 4f shell of Gd is held in the core. Coordinations are Hoppe's effective ones, with their weighted bond lengths. PET-MAD tried each compensating vacancy or guest anion on each site in turn, separately in each stress-free phase. The search for the tetragonal phase leans against forms in which Hf and Zr lose their eighth bond, and of two searches for a sevenfold phase, one that keeps it whole is preferred to one that half collapses. Two cells' levels are lined up by the mean electrostatic potential at their O atoms. There is no vibrational, surface or interface energy.", "known_errors": ["The checks against measurements give mean differences, for r²SCAN+rVV10 unless another method is named. Our marks were set beforehand. A value's is in brackets, and changes between compositions or stresses have to be within 50% of their size, with 80% going the right way.", "The polar phase's lattice constants, against measured ones of HfO2 with Ce, Y or Zr and of ZrO2: 0.6% off on 16 values (mark 1%). This met our marks.", "The HSE06 gap, against a film of Hf0.5Zr0.5O2: 6% too high on 1 value (mark 10%). This met our marks.", "The tetragonal phase's energy over the monoclinic's at 0 K, against the heats of that change in hot HfO2 and ZrO2: 28% too high on 2 values (mark 30%); the change is 98% off. This missed our marks.", "Whether the dopants with which one lab found a high remanent polarisation (Y, La, Sr, Ba, Nd, Sm and Er) favour polar over monoclinic HfO2, at 6.25%, more than those with a low one (Al, Ga, In, Mg, Co and Ni): 42 of 42 pairs go the right way. This met our marks. The order within either group wasn't tested.", "Which way HfO2's phases move with more Y, Sr, Ba, Mg or Ce, against experiment: 5 of 6 go the right way. This met our marks. The wrong one is Mg's.", "Other dopants weren't checked, nor the effects of vacancies or strain.", "VASP's r²SCAN+rVV10 differs by 6% on 23 energies (of 36 meV per formula unit on average).", "In undoped crystals, on 33 energies (of 47 meV per formula unit on average), the differences from the RPA are 6% for r²SCAN+rVV10, 33% for r²SCAN, 13% for PBEsol, 35% for LDA and 50% for HSE06.", "A doped cell's stress-free phases are searched twice, the second time harder. So a lower form may remain.", "Another quasi-random arrangement of the dopants changed 84 energies between phases by 24% on average, and 28 meV per formula unit at most."], "energy_over_the_polar_phase_meV_per_formula_unit": {"monoclinic (P2₁/c)": {"r²SCAN+rVV10": -22.2, "r²SCAN": -40.6, "PBEsol": -42.0, "LDA": -27.9, "HSE06": -54.5, "methods_agree_on_the_sign": "yes"}, "antipolar orthorhombic (Pbca)": {"r²SCAN+rVV10": -4.7, "r²SCAN": -1.2, "PBEsol": -4.3, "LDA": -6.8, "HSE06": 0.5, "methods_agree_on_the_sign": "too close to tell"}, "tetragonal (P4₂/nmc)": {"r²SCAN+rVV10": -17.7, "r²SCAN": -14.3, "PBEsol": -17.6, "LDA": -31.8, "HSE06": -14.4, "methods_agree_on_the_sign": "yes"}}, "lowest_of_these": {"r²SCAN+rVV10": "monoclinic", "r²SCAN": "monoclinic", "PBEsol": "monoclinic", "LDA": "tetragonal", "HSE06": "monoclinic"}, "r²SCAN+rVV10_over_the_polar_phase_in_two_other_quasi_random_arrangements_searched_once_meV_per_formula_unit": [{"monoclinic": -5.5, "antipolar": -3.6, "tetragonal": -23.3}, {"monoclinic": -12.1, "antipolar": 6.3, "tetragonal": -22.5}], "changes": {"from": "Hf0.5Zr0.5O2, stress-free", "the monoclinic (P2₁/c) phase's energy over the polar phase's, in meV per formula unit": {"r²SCAN+rVV10": 16.7, "r²SCAN": 15.1, "PBEsol": 14.4, "LDA": 16.3, "HSE06": 11.1, "methods_agree_on_the_sign": "yes"}, "the antipolar orthorhombic (Pbca) phase's energy over the polar phase's, in meV per formula unit": {"r²SCAN+rVV10": 12.1, "r²SCAN": 11.8, "PBEsol": 9.7, "LDA": 9.1, "HSE06": 11.0, "methods_agree_on_the_sign": "yes"}, "the tetragonal (P4₂/nmc) phase's energy over the polar phase's, in meV per formula unit": {"r²SCAN+rVV10": -71.6, "r²SCAN": -70.7, "PBEsol": -68.1, "LDA": -71.0, "HSE06": -68.6, "methods_agree_on_the_sign": "yes"}, "the polar phase's gap, in eV": {"r²SCAN+rVV10": -0.44, "r²SCAN": -0.4, "PBEsol": -0.36, "LDA": -0.38, "HSE06": -0.47, "methods_agree_on_the_sign": "yes"}, "the polar phase's last filled and first empty levels, in eV": {"HSE06": [0.03, -0.43]}}, "phases": {"polar orthorhombic (Pca2₁)": {"search": "PET-MAD relaxed 91 starts, of which 91 kept this phase, and r²SCAN+rVV10 refined 8.", "r²SCAN+rVV10": {"a_b_c_A": [5.261, 5.062, 5.09], "volume_per_cation_site_A3": 33.88, "by_element": {"Gd": {"coordination": 6.7, "bond_A": 2.292, "bader_charge_e": 2.21}, "Hf": {"coordination": 6.5, "bond_A": 2.125, "bader_charge_e": 2.73}, "Zr": {"coordination": 6.5, "bond_A": 2.14, "bader_charge_e": 2.69}, "Si": {"coordination": 4.0, "bond_A": 1.68, "bader_charge_e": 3.3}, "O": {"coordination": 3.2, "bond_A": 2.107, "bader_charge_e": -1.37}}, "mean_anion_shifts_from_fluorite_A": {"tetragonal_along_a": 0.34, "polar_along_c": 0.247, "antipolar_along_c": 0.237}, "rms_shift_from_the_pure_phase_A": 0.17}, "r²SCAN": {"a_b_c_A": [5.278, 5.075, 5.104]}, "PBEsol": {"a_b_c_A": [5.251, 5.056, 5.083]}, "LDA": {"a_b_c_A": [5.202, 5.017, 5.041]}, "gap_eV": {"r²SCAN+rVV10": 4.14, "r²SCAN": 4.18, "PBEsol": 3.67, "LDA": 3.67, "HSE06": 5.25}, "lowest_sites_found": [{"what": "anion vacancy", "bonded_sites": ["Si", "Zr", "Zr"], "nearest_dopant_A": 2.1}]}, "monoclinic (P2₁/c)": {"search": "PET-MAD relaxed 91 starts, of which 91 kept this phase, and r²SCAN+rVV10 refined 14.", "r²SCAN+rVV10": {"a_b_c_A": [5.325, 5.152, 5.203], "angles_deg": [90.0, 90.0, 99.4], "volume_per_cation_site_A3": 35.21, "by_element": {"Gd": {"coordination": 6.5, "bond_A": 2.283, "bader_charge_e": 2.2}, "Hf": {"coordination": 6.5, "bond_A": 2.12, "bader_charge_e": 2.72}, "Zr": {"coordination": 6.5, "bond_A": 2.133, "bader_charge_e": 2.68}, "Si": {"coordination": 3.9, "bond_A": 1.67, "bader_charge_e": 3.31}, "O": {"coordination": 3.2, "bond_A": 2.105, "bader_charge_e": -1.36}}}, "r²SCAN": {"a_b_c_A": [5.354, 5.173, 5.204], "angles_deg": [90.0, 90.0, 99.5]}, "PBEsol": {"a_b_c_A": [5.306, 5.146, 5.211], "angles_deg": [90.0, 90.0, 100.0]}, "LDA": {"a_b_c_A": [5.249, 5.1, 5.177], "angles_deg": [90.0, 90.0, 99.9]}, "gap_eV": {"r²SCAN+rVV10": 4.35, "r²SCAN": 4.39, "PBEsol": 3.81, "LDA": 3.8, "HSE06": 5.45}, "last_filled_and_first_empty_levels'_shifts_from_the_polar_phase_eV": {"HSE06": [0.03, 0.22]}, "lowest_sites_found": [{"what": "anion vacancy", "bonded_sites": ["Si", "Zr", "Zr"], "nearest_dopant_A": 2.1}]}, "antipolar orthorhombic (Pbca)": {"search": "PET-MAD relaxed 91 starts, of which 90 kept this phase, and r²SCAN+rVV10 refined 9.", "r²SCAN+rVV10": {"a_b_c_A": [5.241, 5.04, 5.095], "volume_per_cation_site_A3": 33.65, "by_element": {"Gd": {"coordination": 6.8, "bond_A": 2.301, "bader_charge_e": 2.21}, "Hf": {"coordination": 6.7, "bond_A": 2.135, "bader_charge_e": 2.73}, "Zr": {"coordination": 6.6, "bond_A": 2.138, "bader_charge_e": 2.68}, "Si": {"coordination": 4.0, "bond_A": 1.685, "bader_charge_e": 3.3}, "O": {"coordination": 3.2, "bond_A": 2.11, "bader_charge_e": -1.37}}}, "r²SCAN": {"a_b_c_A": [5.252, 5.057, 5.11]}, "PBEsol": {"a_b_c_A": [5.233, 5.033, 5.086]}, "LDA": {"a_b_c_A": [5.19, 4.99, 5.037]}, "gap_eV": {"r²SCAN+rVV10": 4.37, "r²SCAN": 4.35, "PBEsol": 3.86, "LDA": 3.87, "HSE06": 5.48}, "last_filled_and_first_empty_levels'_shifts_from_the_polar_phase_eV": {"HSE06": [-0.12, 0.11]}, "lowest_sites_found": [{"what": "anion vacancy", "bonded_sites": ["Si", "Zr", "Zr"], "nearest_dopant_A": 2.1}]}, "tetragonal (P4₂/nmc)": {"search": "PET-MAD relaxed 91 starts, of which 91 kept this phase, and r²SCAN+rVV10 refined 15.", "r²SCAN+rVV10": {"a_b_c_A": [5.086, 5.165, 5.086], "volume_per_cation_site_A3": 33.41, "by_element": {"Gd": {"coordination": 7.8, "bond_A": 2.347, "bader_charge_e": 2.23}, "Hf": {"coordination": 6.7, "bond_A": 2.145, "bader_charge_e": 2.74}, "Zr": {"coordination": 6.5, "bond_A": 2.142, "bader_charge_e": 2.69}, "Si": {"coordination": 4.0, "bond_A": 1.669, "bader_charge_e": 3.31}, "O": {"coordination": 3.2, "bond_A": 2.12, "bader_charge_e": -1.37}}, "rms_shift_from_the_pure_phase_A": 0.21, "share_of_Hf_and_Zr_with_eight_bonds_of_those_that_vacancies_allow": 0.83}, "r²SCAN": {"a_b_c_A": [5.106, 5.21, 5.104]}, "PBEsol": {"a_b_c_A": [5.079, 5.149, 5.079]}, "LDA": {"a_b_c_A": [5.039, 5.091, 5.04]}, "gap_eV": {"r²SCAN+rVV10": 4.61, "r²SCAN": 4.52, "PBEsol": 4.1, "LDA": 4.11, "HSE06": 5.76}, "last_filled_and_first_empty_levels'_shifts_from_the_polar_phase_eV": {"HSE06": [-0.12, 0.39]}, "lowest_sites_found": [{"what": "anion vacancy", "bonded_sites": ["Hf", "Hf", "Zr", "Zr"], "nearest_dopant_A": 4.0}]}, "non-polar orthorhombic (Pbcn)": {"search": "PET-MAD relaxed 203 starts, of which 104 kept this phase, and r²SCAN+rVV10 refined 17.", "not_found": "In r²SCAN+rVV10 it relaxed to a structure nearer to the polar phase. It ended 0.17 Å rms from the pure polar phase, with 1 atom over 0.7 Å from its sites, and 14% of the way to the tetragonal phase. That end lies at +0.0 meV per formula unit from the polar phase."}}, "r²SCAN+rVV10_structure_of_the_polar_phase": {"cell_A": [[10.521, 0.0, 0.0], [0.0, 10.124, 0.0], [0.0, 0.0, 10.179]], "fractional_positions": {"Gd": "0.0115 0.0091 0.0011; 0.5098 0.5045 0.4954", "Hf": "0.0170 0.0058 0.5062; 0.9869 0.2414 0.7456; 0.0139 0.5131 0.5006; 0.9831 0.7458 0.2628; 0.2647 0.2369 0.4967; 0.2608 0.7398 0.4972; 0.4849 0.2449 0.2485; 0.4840 0.2422 0.7487; 0.5203 0.5104 0.9965; 0.4889 0.7430 0.2453; 0.7333 0.0101 0.7485; 0.7692 0.2449 0.9970; 0.7638 0.2423 0.5032; 0.7683 0.7456 0.9978", "Zr": "0.9807 0.2351 0.2643; 0.0095 0.5083 0.9980; 0.9824 0.7423 0.7510; 0.2339 0.0085 0.2501; 0.2364 0.0080 0.7512; 0.2645 0.2462 0.9962; 0.2359 0.5084 0.7507; 0.2742 0.7417 0.0016; 0.5158 0.0125 0.9965; 0.5110 0.0037 0.4982; 0.4829 0.7421 0.7453; 0.7307 0.0115 0.2482; 0.7394 0.5108 0.2466; 0.7344 0.5085 0.7489; 0.7603 0.7430 0.4997", "Si": "0.2475 0.4896 0.2625", "O": "0.1334 0.1642 0.1368; 0.1151 0.1394 0.3820; 0.1339 0.1426 0.6253; 0.1236 0.1543 0.8713; 0.1692 0.4057 0.3812; 0.0733 0.4039 0.6645; 0.1777 0.4097 0.9273; 0.1478 0.5648 0.1583; 0.1049 0.6590 0.3943; 0.1334 0.6422 0.6338; 0.1146 0.6474 0.8909; 0.0783 0.8959 0.1844; 0.1825 0.9110 0.4332; 0.0663 0.9093 0.6798; 0.1923 0.9064 0.9246; 0.3827 0.1178 0.1250; 0.3631 0.0970 0.3753; 0.3824 0.1126 0.6216; 0.3691 0.1094 0.8736; 0.3172 0.3685 0.1788; 0.4203 0.3274 0.4180; 0.3204 0.3483 0.6652; 0.4299 0.3461 0.9235; 0.4064 0.6244 0.1103; 0.3420 0.5935 0.3484; 0.3744 0.6143 0.6228; 0.3673 0.6070 0.8709; 0.3205 0.8441 0.1773; 0.4316 0.8269 0.4270; 0.3185 0.8475 0.6698; 0.4330 0.8438 0.9236; 0.6345 0.1497 0.1227; 0.6099 0.1427 0.3731; 0.6330 0.1441 0.6235; 0.6156 0.1492 0.8737; 0.5755 0.4060 0.1733; 0.6885 0.3977 0.4113; 0.5731 0.4054 0.6888; 0.6880 0.4122 0.9326; 0.6462 0.6423 0.1226; 0.6216 0.6495 0.3666; 0.6352 0.6480 0.6280; 0.6170 0.6473 0.8752; 0.5667 0.9110 0.1750; 0.6784 0.9115 0.4279; 0.5659 0.9128 0.6791; 0.6829 0.9144 0.9281; 0.8739 0.1216 0.1345; 0.8652 0.1099 0.3779; 0.8845 0.1057 0.6253; 0.8587 0.1171 0.8695; 0.8665 0.3730 0.1609; 0.9327 0.3426 0.4313; 0.8204 0.3427 0.6738; 0.9362 0.3428 0.9183; 0.8989 0.6256 0.1229; 0.8655 0.6059 0.3760; 0.8839 0.6070 0.6235; 0.8665 0.6010 0.8762; 0.8207 0.8513 0.1740; 0.9244 0.8485 0.4274; 0.8159 0.8439 0.6761; 0.9248 0.8350 0.9171"}}, "notes_on_the_results": {"doubts": ["Of the Hf and Zr that could have eight bonds in the tetragonal cell, fewer keep them in r²SCAN (51%) than in r²SCAN+rVV10 (83%). So that cell has distorted there, and part of the difference between the functionals is one of structure."]}, "run_times": ["one phase's search with PET-MAD, and its r²SCAN+rVV10 relaxations in our DFT code, 20 runs (95 atoms): 466 to 12,228 s each on 8 vCPUs (AMD EPYC, Intel Xeon).", "tighter r²SCAN+rVV10 relaxations of the phases in our DFT code, 12 runs (95 atoms): 59 to 314 s each on 8 vCPUs (AMD EPYC, Intel Xeon).", "r²SCAN+rVV10 single points in our DFT code, with a search for lower electronic states and Bader charges (95 atoms): 2,002 s on 8 vCPUs (AMD EPYC 9755).", "the phases, bands and saddle relaxed again in r²SCAN, in our DFT code, with steps from PET-MAD (95 atoms): 2,456 s on 8 vCPUs (AMD EPYC).", "tighter r²SCAN relaxations of the phases in our DFT code (95 atoms): 536 s on 8 vCPUs (Intel Xeon).", "r²SCAN single points in our DFT code, with a search for lower electronic states (95 atoms): 1,046 s on 8 vCPUs (Intel Xeon).", "the phases, bands and saddle relaxed again in PBEsol, in our DFT code, with steps from PET-MAD (95 atoms): 2,686 s on 8 vCPUs (Intel Xeon).", "tighter PBEsol relaxations of the phases in our DFT code (95 atoms): 289 s on 8 vCPUs (Intel Xeon).", "PBEsol single points in our DFT code, with a search for lower electronic states (95 atoms): 982 s on 8 vCPUs (Intel Xeon).", "the phases, bands and saddle relaxed again in LDA, in our DFT code, with steps from PET-MAD (95 atoms): 1,770 s on 8 vCPUs (Intel Xeon).", "tighter LDA relaxations of the phases in our DFT code (95 atoms): 186 s on 8 vCPUs (AMD EPYC).", "LDA single points in our DFT code, with a search for lower electronic states (95 atoms): 384 s on 8 vCPUs (Intel Xeon).", "HSE06 single points in our DFT code, with a search for lower electronic states, 2 runs (95 atoms): 14 to 73 s each on one H100.", "r²SCAN+rVV10 single points in our DFT code, with a search for lower electronic states, 2 runs (95 atoms): 297 to 1,042 s each on 8 vCPUs (Intel Xeon)."]}